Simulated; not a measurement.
{"step": "cyclo[CH2CH2CH2CH2CH2CH2]* → cyclo[CH2CH2CH2CH2CH2CH]* + H*", "face": "Ir(100)", "about": "Part of a network of reactions for the thermal atomic layer deposition of Ir on itself. The slab was cut from the crystal at rev-vdW-DF2's lattice (a = 3.859 Å), and is 7.7 Å thick, with its lowest 60% of atoms held. In rev-vdW-DF2 its surface energy is 22% above that of the lowest face that was tried, (111). In rev-vdW-DF2's tests of this slab with Cl, CO and an adatom, a finer k-mesh than the energies' moved an energy of adsorption by up to 0.009 eV (0.5%), a wider cell (where the site was the same) by 0.02 eV (0.9%), and more held layers by 0.06 eV (3.3%), where the percentages are of those energies' mean size. This face is as it was cut. A real clean Ir(100) takes on a denser, nearly hexagonal top layer, which many adsorbates undo, and which wasn't calculated.", "method": "Plane-wave PAW DFT in our DFT code. rev-vdW-DF2 made the structures and vibrations, from starts that learned potentials proposed, and r²SCAN+rVV10, optB88-vdW and RPBE are single points on those structures. optB88-vdW is close kin to rev-vdW-DF2, so their agreement shows little, and RPBE has no dispersion, so it binds large fragments too weakly. A star marks what is adsorbed. Each fragment is alone in its cell on a clean face, where a film that grows is crowded and rough. Energies are electronic, with no zero-point energy unless they say so. The slab is Ir80, with its lowest 48 atoms held, in a cell of 1.19 nm² by 27.5 Å, with a dipole correction. Its k-mesh is 2×2 shifted for structures and 3×3 shifted for energies, which are extrapolated from a Gaussian smearing of 0.2 eV. Each energy had a search for lower electronic states. rev-vdW-DF2's also tested for a magnet, and the other methods have spin only where it found one. Wavenumbers are with the slab held still, so by the reduced mass the stretch of a bond to one of its atoms is too low, by up to about half where that atom is much the lighter. Reactants and products are each at their lowest found, and apart, from runs that aren't among those timed here. Free molecules and solids were relaxed in rev-vdW-DF2 too, in cells and meshes of their own, and each method has one cutoff for them and the slab. Atoms count as bonded within 1.22 times the sum of their covalent radii plus 0.1 Å, and hollows of different stacking aren't told apart.", "search": "The learned potential PET-MAD began 18 scans and 40 guesses with the bonds half made, and refined the lowest, which it also tried at 24 other places. Another learned potential climbed from 32 copies of the lowest tops. DFT tried 3 of the lowest paths, and a lower one may exist. Moves between sites and conformers are taken to be faster than the step. One calculator jumped between all these structures, which is the likely cause of any warning on its trajectory's energy.", "known_errors": ["Against 15 barriers of small molecules on Ru, Rh, Ir and NiAl, derived from measurements (three are those of functionals that match molecular beams, one of them RPBE), the mean absolute error was 0.41 eV (46% of the mean size) in rev-vdW-DF2, 0.50 (55%) in r²SCAN+rVV10, 0.35 (39%) in optB88-vdW and 0.16 (18%) in RPBE. On average rev-vdW-DF2 put the 7 from the gas 0.56 eV (77%) too low, the 5 splittings on the surface 0.29 eV (31%) too low and the 3 recombinations 0.28 eV (22%) too high. In rev-vdW-DF2, 29 differences between them of over 0.2 eV (0.87 on average) were 58% off, and 86% had the right sign. So rev-vdW-DF2 missed our pass mark (0.2 eV and 25%, with differences under 50% off and 85% right in sign). RPBE met it. Trends between faces are barely tested. No measured case had a halogen, a precursor or a large ligand, or was on Mo or a silicide.", "A random 162 steps were searched again on PET-MAD alone, about three times as hard and from another seed. In rev-vdW-DF2 its top was over 0.1 eV lower (about 14% of a typical barrier) in 24, and that much higher in 11. Only 10 of the lower ones were converged saddles that lead to the products, and those were at most 0.5 eV lower.", "As a test of the program alone, VASP made r²SCAN+rVV10 single points on the same structures for 1099 steps of smaller fragments without spin. Its barriers differed from our DFT code's by a mean 0.004 eV (0.6% of their mean size), and by at most 0.03."], "outcome": "The top is a saddle that was converged on DFT's forces, with a negative curvature along its mode. DFT relaxations from its two sides gave the structures before and after it. Those could stop at 0.05 eV/Å, so either may be a shelf and no true minimum.", "top_above_the_reactants_eV": {"rev-vdW-DF2": 0.36, "r²SCAN+rVV10": 0.29, "optB88-vdW": 0.45, "RPBE": 0.55, "range": "0.26 eV, 63% of their mean size (0.16 eV without RPBE)"}, "top_above_the_free_molecule_eV": {"rev-vdW-DF2": -0.37, "r²SCAN+rVV10": -0.62, "optB88-vdW": -0.37, "RPBE": 0.89, "range": "1.51 eV, 268% of their mean size (0.25 eV without RPBE)", "signs": "differ, but only by RPBE's"}, "reaction_energy_eV": {"rev-vdW-DF2": -0.34, "r²SCAN+rVV10": -0.49, "optB88-vdW": -0.23, "RPBE": 0.05, "range": "0.54 eV, 195% of their mean size (0.26 eV without RPBE)", "signs": "differ, but only by RPBE's"}, "rates": {"about": "By transition-state theory, at kT/h over the highest in free energy of the top and the two sides, with no tunnelling, diffusion or count of equivalent paths. Where two fragments meet, a constant is per site, and is to be multiplied by both coverages. The adsorbate's atoms vibrate harmonically on a rigid slab, with imaginary modes and those under 50 cm⁻¹ raised to that, which understates the entropy of what is loosely bound.", "°C": [200, 300, 400], "forward": {"rev-vdW-DF2_zero_point_change_to_the_top_eV": -0.09, "rev-vdW-DF2_prefactor_over_the_top_at_300_°C_per_s": "2.2e+12", "log10_rate_constant_per_s": {"rev-vdW-DF2": [9.4, 9.9, 10.3], "r²SCAN+rVV10": [10.1, 10.5, 10.8], "optB88-vdW": [8.4, 9.1, 9.7], "RPBE": [7.4, 8.3, 8.9], "range": [2.7, 2.2, 1.9], "range_without_RPBE": [1.7, 1.4, 1.1]}}, "backward": {"rev-vdW-DF2_zero_point_change_to_the_top_eV": 0.05, "rev-vdW-DF2_prefactor_over_the_top_at_300_°C_per_s": "1.2e+13", "log10_rate_constant_per_s": {"rev-vdW-DF2": [5.1, 6.5, 7.5], "r²SCAN+rVV10": [4.1, 5.7, 6.9], "optB88-vdW": [5.2, 6.6, 7.6], "RPBE": [7.2, 8.3, 9.0], "range": [3.1, 2.6, 2.1], "range_without_RPBE": [1.1, 0.9, 0.7]}}, "from_the_gas": {"about": "Of an ideal gas that is trapped at every collision, and then either leaves or takes this step, on 15 sites a nm².", "collisions_per_site_and_s_at_10_Pa": [8800.0, 8000.0, 7400.0], "log10_chance_per_collision": {"rev-vdW-DF2": [0.0, 0.0, -0.1], "r²SCAN+rVV10": [0.0, 0.0, 0.0], "optB88-vdW": [0.0, 0.0, -0.1], "RPBE": [-11.5, -10.0, -8.8], "range": [11.5, 10.0, 8.8], "range_without_RPBE": [0.0, 0.0, 0.1]}}}, "in_rev-vdW-DF2": {"apart": {"cyclo[CH2CH2CH2CH2CH2CH2]*": "no bond to the slab", "cyclo[CH2CH2CH2CH2CH2CH]*": "C to 1 Ir", "H*": "H to 2 Ir"}, "along_the_path": {"before": {"eV_against_the_top_on_the_structures_mesh": -0.3, "parting_C4–H5_Å": 1.16, "bonded": "H to 1 Ir"}, "top": {"eV_against_the_top_on_the_structures_mesh": 0.0, "parting_C4–H5_Å": 1.52, "bonded": "C to 1 Ir; H to 1 Ir"}, "after": {"eV_against_the_top_on_the_structures_mesh": -0.53, "parting_C4–H5_Å": 2.64, "bonded": "C to 1 Ir; H to 2 Ir; H to 1 Ir"}}, "at_the_top": {"bonds_to_the_slab_Å": {"C4–Ir(s)": [2.35], "H5–Ir(s)": [1.71]}, "own_bonds_Å": {"C1–C4": 1.52, "C4–C7": 1.52, "C7–C10": 1.53, "C10–C13": 1.53, "C1–C16": 1.53, "C13–C16": 1.53}, "bader_charge_e": 0.09, "bader_charges_e": {"C1": 0.04, "C4": -0.11, "C7": 0.04, "C10": 0.03, "C13": 0.05, "C16": 0.03}, "work_function_eV": {"clean": 5.81, "with_it": 4.93}, "d_band_centre_of_the_bonded_atoms_when_clean_eV": -2.02, "largest_move_of_a_slab_atom_Å": 0.11, "wavenumbers_cm-1": "839i 41 57 73 103 149 199 279 310 398 429 454 605 646 751 781 818 841 854 888 944 1006 1018 1031 1062 1082 1091 1115 1203 1236 1240 1258 1295 1308 1311 1331 1332 1381 1390 1414 1421 1437 1736 2818 2818 2830 2831 2893 2896 2910 2932 2968 2969 2971", "structure_Å": "C1 0.00 0.00 3.15; H2 0.89 0.26 2.53; H3 0.09 0.60 4.07; C4 -1.27 0.47 2.45; H5 -1.27 -0.61 1.37; H6 -1.27 1.56 2.34; C7 -2.55 0.00 3.15; H8 -3.43 0.26 2.53; H9 -2.64 0.60 4.08; C10 -2.54 -1.49 3.49; H11 -3.44 -1.74 4.07; H12 -2.60 -2.08 2.55; C13 -1.27 -1.89 4.25; H14 -1.27 -1.40 5.24; H15 -1.27 -2.97 4.44; C16 -0.01 -1.49 3.49; H17 0.05 -2.08 2.55; H18 0.90 -1.74 4.06; Ir(s) -1.27 0.54 0.10"}}, "notes": ["In RPBE the reactant lies above the free molecule at this structure, so that method's rates here mean little.", "No barrier was sought between the gas and its adsorbed state."], "run_times": ["a search for a fragment's poses with the learned potential PET-MAD (98 atoms): 680 s on 16 vCPUs (AMD EPYC).", "a search for a step's saddles with the learned potential PET-MAD (98 atoms): 1,710 s on 16 vCPUs (Intel Xeon).", "rev-vdW-DF2 search for a saddle and its ends in our DFT code, with the learned potential PET-MAD choosing the steps (98 atoms): 1,132 s on 16 vCPUs (AMD EPYC).", "rev-vdW-DF2 relaxation of a slab in our DFT code (80 atoms): 58 s on 16 vCPUs (Intel Xeon).", "rev-vdW-DF2 single point on a slab in our DFT code, with a search for lower electronic states, 3 runs (80 to 98 atoms): 70 to 650 s each on 16 vCPUs (AMD EPYC, Intel Xeon).", "r²SCAN+rVV10 single point on a slab in our DFT code, with a search for lower electronic states, 2 runs (80 to 98 atoms): 261 to 784 s each on 16 vCPUs (AMD EPYC, Intel Xeon).", "optB88-vdW single point on a slab in our DFT code, with a search for lower electronic states, 2 runs (80 to 98 atoms): 65 to 91 s each on 16 vCPUs (AMD EPYC).", "RPBE single point on a slab in our DFT code, with a search for lower electronic states, 2 runs (80 to 98 atoms): 49 to 217 s each on 16 vCPUs (AMD EPYC, Intel Xeon).", "searches for saddles and their ends with a learned potential, and not DFT (98 atoms): 22 s on one shared H100.", "rev-vdW-DF2 force constants of an adsorbate by finite differences in our DFT code, 3 runs (98 atoms): 773 to 2,917 s each on 16 vCPUs (AMD EPYC, Intel Xeon)."]}